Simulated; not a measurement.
{"formula": "Ca2ZnAsN", "space_group": "P2_1/m", "property": "effective masses", "method": {"name": "r²SCAN without spin–orbit coupling or phonons, as the bare bands' conductivity masses, averaged over each edge's carriers at 300 K", "program": "The DFT code and BoltzTraP2 26.3.1", "known_error": "In our tests against HSE06 with spin–orbit coupling, r²SCAN's mean masses were 8% off for the electrons of 12 semiconductors and 13% off for the holes of nine, which were mostly too light."}, "notes": ["A carrier's mass is the harmonic mean over directions.", "The distance to the next band is the least at one k-point, among the states within 0.1 eV of the edge.", "Coordinates of k are in the reciprocal axes of the conventional cell."], "structure": {"cell": {"a": 6.676, "b": 3.842, "c": 7.996, "beta": 107.52}, "sites": [["Ca", "2e", 0.1767, 0.25, 0.3725], ["Ca", "2e", 0.191, 0.25, 0.9661], ["Zn", "2e", 0.5339, 0.25, 0.7497], ["As", "2e", 0.6931, 0.25, 0.3034], ["N", "2e", 0.8327, 0.25, 0.8286]], "relaxed_in": "r²SCAN", "starting_structure": "a calculated one from the Alexandria database"}, "values": {"electron_mass_mₑ": 0.93, "electron_masses_by_direction_mₑ": {"along b": 0.71, "at 20° from the normal to the bc plane": 0.92, "at 20° from c": 1.3}, "electron_density_of_states_mass_mₑ": 2.6, "effective_density_of_conduction_states_at_300_K_per_cm3": 1e+20, "conduction_bottom_at": "near k = (0.3, 0.49, −0.2)", "distance_to_the_next_conduction_band_eV": 0.0, "hole_mass_mₑ": 0.28, "hole_masses_by_direction_mₑ": {"along b": 0.11, "along c": 1.1, "normal to the bc plane": 1.6}, "hole_density_of_states_mass_mₑ": 0.53, "effective_density_of_valence_states_at_300_K_per_cm3": 9.7e+18, "valence_top_at": "Γ", "distance_to_the_next_valence_band_eV": 0.58}, "ground_state": {"method": "r²SCAN", "program": "dft", "energy_above_hull_meV_per_atom": 0, "magnetic_order": "none"}, "notes_on_the_results": {"notes": ["Two bands meet at the conduction bottom.", "The remaining notes are on the crystal's structure and ground state.", "At its size, the gap in r²SCAN is typically 20 to 40% too narrow, by our tests, and can be under half the real one."]}, "run_times": {"this_property": ["r²SCAN single point with band energies, 2 runs (10 atoms, 50 k-points): 7 s (bands at 1 k-point) and 21 s (bands at 84 k-points) on 4 vCPUs (AMD EPYC).", "r²SCAN single point with band energies, 4 runs (10 atoms, 50 k-points): from 15 s (bands at 284 k-points) to 18 s (bands at 320 k-points) on 16 vCPUs (AMD EPYC), summing to 66 s.", "BoltzTraP2, band interpolation and Boltzmann transport (10 atoms, 4 bands, 577 irreducible k-points): 6 s on 4 vCPUs (AMD EPYC).", "Together these used 20 vCPU-minutes."]}}